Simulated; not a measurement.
{"formula": "Tl4TeCl2", "space_group": "I-42d", "property": "spin–orbit splittings at the band edges", "method": {"name": "r²SCAN with spin–orbit coupling", "program": "dft", "known_error": "In our tests on 11 semiconductors with no atom heavier than tellurium, r²SCAN's split-off energies were typically 5% under the measured ones (in Carrier and Wei, arXiv:cond-mat/0403409), while its gaps are usually too narrow, and its spin splittings have had only one test against measurement (Sakano et al., arXiv:1205.3005)."}, "notes": ["The bands, and so the gap, were made self-consistent with spin–orbit coupling, with no atom moved.", "Coordinates of k are in the reciprocal axes of the conventional cell.", "The remaining notes are on the crystal's structure and ground state.", "Without spin–orbit coupling, the gap in r²SCAN+rVV10 of a halide of Tl or Pb is typically about 10% too narrow.", "With spin–orbit coupling a gap in r²SCAN+rVV10 is usually too narrow, so it needn't be nearer the real one than the gap without."], "values": {"r²SCAN_gap_without_the_coupling_eV": 1.34, "r²SCAN_gap_with_the_coupling_eV": 1.03, "valence_top_at": "near k = (0, 0, 0.17)", "conduction_bottom_at": "near k = (0.33, 0, 0)", "valence_spin_splitting_meV": 0, "conduction_spin_splitting_meV": 40}, "structure": {"cell": {"a": 9.509, "c": 9.775}, "sites": [["Tl", "16e", 0.071, 0.1715, 0.31], ["Te", "4a", 0, 0, 0], ["Cl", "8d", 0.3438, 0.25, 0.125]], "relaxed_in": "r²SCAN+rVV10", "starting_structure": "a calculated one from the Alexandria database"}, "ground_state": {"method": "r²SCAN+rVV10", "program": "dft", "energy_above_hull_meV_per_atom": 26, "magnetic_order": "none"}, "notes_on_the_results": {"notes": ["Without the coupling, neither edge is a threefold level that lies clear of the other bands, so no split-off energy is given.", "Spins at the valence edge: the band's two branches lie within 1 meV of each other. The edge lies 0.107 Å⁻¹ from Γ, where time reversal makes them meet, and 12 meV higher than the band there. That is more than the splitting, so the edge has been moved by something else, and no linear coefficient describes it. Close to Γ the band's branches part by 2αk, with α of 0.23 eV Å across [0 0 1] and next to nothing along it, which doesn't count as the edge's.", "Spins at the conduction edge: the band's two branches lie 40 meV apart. The edge is a valley away from the k-points at which time reversal makes them meet, so it has no linear coefficient. Of such points the band comes nearest to the edge at Γ, 325 meV higher, near which its branches part by 2αk, with α of 1.79 eV Å across [0 0 1] and next to nothing along it."]}, "run_times": {"this_property": ["r²SCAN single point, 2 runs (14 atoms): 18 s (5×5×5 k-mesh) and 34 s (3×3×3 k-mesh) on 4 vCPUs.", "r²SCAN single point with band energies, 3 runs (14 atoms, 3×3×3 k-mesh): from 25 s (bands at 18 k-points) to 40 s (bands at 37 k-points) on 4 vCPUs, summing to 98 s.", "r²SCAN+SOC single point with band energies (14 atoms, 3×3×3 k-mesh, with a search for the band edges over many further k-points): 36 s on 16 vCPUs (AMD EPYC).", "Together these used 20 vCPU-minutes."]}}